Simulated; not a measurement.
{"formula": "C2H6Ag2N12", "space_group": "C2/c", "property": "relaxed structure and formation energy", "method": {"name": "r²SCAN+rVV10", "program": "dft", "known_error": "On molecular and organic crystals with hydrogen in our tests, none with a Hubbard U, it put 14 formation energies 0.1 eV per atom below their measured enthalpies, and made volumes 5% too small, on average. Its competing phases and elements may have used any of our builds. Put on one zero, their energies agreed within 0.13 meV per atom in nine of ten, but about one magnetic run in fifty ended in another state."}, "notes": ["The hull is built from a list of measured and predicted phases of these elements, in the same method. Most of those were relaxed by a learned potential and then loosely by DFT, which in a few left the potential's cell as it was.", "In our tests the cohesive energies of 22 transition metals missed by 0.4 eV per atom on average, and a compound carries its elements' errors in proportion.", "The formation energy leaves out zero-point energy, which matters with so much hydrogen, and in our tests those of compounds rich in N–H bonds lay 0.06 to 0.19 eV per atom below their measured enthalpies.", "An organic compound can lie far above the hull and still keep, since its bonds change only over high barriers.", "The groups are judged by their atoms' distances, and leave out bonds to metals.", "A label such as N1 counts that element's sites, in the structure's order.", "The formation energy is relative to fcc Ag, graphite, N₂ molecules and H₂ molecules.", "Our list of phases has no other structure of this formula, so none was compared."], "caution": "Some of these results are doubtful; see the notes after them.", "structure": {"cell": {"a": 18.107, "b": 3.418, "c": 14.338, "beta": 91.15}, "sites": [["Ag", "8f", 0.1671, 0.0783, 0.3429], ["C", "8f", 0.1783, 0.4224, 0.5662], ["N", "8f", 0.0555, 0.1443, 0.8781], ["N", "8f", 0.0904, 0.4069, 0.1516], ["N", "8f", 0.1047, 0.4598, 0.567], ["N", "8f", 0.1534, 0.3577, 0.1991], ["N", "8f", 0.2097, 0.4609, 0.1471], ["N", "8f", 0.2166, 0.3003, 0.4899], ["H", "8f", 0.0139, 0.0561, 0.3804], ["H", "8f", 0.0376, 0.3469, 0.831], ["H", "8f", 0.0581, 0.28, 0.9414]], "relaxed_in": "r²SCAN+rVV10", "before_relaxation": {"source": "a measured one from the Crystallography Open Database", "space_group": "C2/c", "cell": {"a": 18.034, "b": 3.601, "c": 14.906, "beta": 91.94}, "sites": [["Ag", "8f", 0.1641, 0.0199, 0.3276], ["C", "8f", 0.1804, 0.4223, 0.5678], ["N", "8f", 0.0555, 0.1131, 0.8834], ["N", "8f", 0.0922, 0.4014, 0.1471], ["N", "8f", 0.1069, 0.461, 0.5669], ["N", "8f", 0.1558, 0.3577, 0.1934], ["N", "8f", 0.2127, 0.4656, 0.1449], ["N", "8f", 0.2162, 0.2834, 0.4932], ["H", "8f", 0.0295, 0.0976, 0.3904], ["H", "8f", 0.0303, 0.2657, 0.8456], ["H", "8f", 0.0625, 0.2256, 0.9369]]}}, "values": {"formation_energy_eV_per_atom": 0.132, "energy_above_hull_meV_per_atom": 296, "cohesive_energy_eV_per_atom": 4.11, "band_gap_eV": 0.79, "gap_is_direct": false, "least_direct_gap_eV": 0.97, "density_g_per_cm3": 3.1, "volume_Å3_per_atom": 10.08, "magnetic_order": "none", "covalent_groups_of_non_metals_per_formula_unit": {"C2N10": 1, "NH3": 2}, "dimensions_of_bonding": 2, "is_polar": false, "nearest_neighbours_Å": {"N–H": 1.02, "N–N": 1.28, "C–N": 1.34, "Ag–N": 2.23}, "neighbours": {"Ag": "4 N at 2.23 to 2.40 Å [AgN₄, with angles of 70 to 145°]", "C": "3 N (2 at 1.34 and 1 at 1.37 Å)", "N1": "3 H at 1.02 Å and 1 Ag at 2.23 Å", "N2": "2 N at 1.33 Å (109° apart)", "N3": "1 N at 1.33 Å and 1 C at 1.34 Å (N–N–C 105°)", "N4": "2 N at 1.32 and 1.33 Å (110° apart) and 1 Ag at 2.28 Å", "N5 and N6": "1 N at 1.28 to 1.32 Å, 1 C at 1.34 to 1.37 Å (N–N–C 104 to 113°) and 1 Ag at 2.27 to 2.40 Å", "H1 and H2": "1 N at 1.02 Å, facing 1 N at 2.28 to 2.48 Å (N–H···N 117 to 163°)", "H3": "1 N at 1.02 Å, facing 1 N at 2.16 Å (N–H···N 160°)"}, "shortest_distances_of_other_pairs_Å": {"Ag–Ag": 3.42}, "lowest_mixture_of_other_formulas": [{"formula": "C3H6N6", "space_group": "P2_1/c", "share_of_atoms": 0.455, "formation_energy_eV_per_atom": -0.23}, {"formula": "N2", "space_group": "P4_2/mnm", "share_of_atoms": 0.333, "formation_energy_eV_per_atom": -0.047, "structure_is_from": "the Materials Project"}, {"formula": "NH3", "space_group": "P2_13", "share_of_atoms": 0.121, "formation_energy_eV_per_atom": -0.365, "structure_is_from": "the Materials Project"}, {"formula": "Ag", "share_of_atoms": 0.091}], "energy_above_that_mixture_meV_per_atom": 296}, "measured": ["Measured at 233 K: a = 18.034 Å, b = 3.601 Å, c = 14.906 Å and β = 91.94° (Laus et al., Crystals, 2012; COD 1508430). The relaxed volume is 8.3% smaller. In the measured cell, the relaxed fractional coordinates put the farthest atom 0.39 Å from its measured place. One N atom's nearest N in the measured crystal lies at 1.25 Å, and in the relaxed one those two lie 1.28 Å apart. Either the calculation or the measurement may be at fault, since published coordinates are often much less sure than the cell.", "Measured: volume 10.99 Å³/atom (233 K, diffraction)."], "notes_on_the_results": {"notes": ["DFT reaches this structure both by itself and after a learned potential has taken the relaxation's first steps. No distortion of lower symmetry was looked for, except any that an order of spins or orbitals brings, so the crystal may be unstable against one.", "Its volume ends 8% smaller than in the measured structure from which it began. The calculation leaves out thermal and zero-point expansion.", "Through its 4 N, Ag shares corners with 2 C. Through its 3 N, C shares corners with 2 Ag.", "The strongest bonds, judged by their lengths, form layers, and the shortest contact between those is N–H at 2.28 Å. Between atoms other than H it is N–N at 3.08 Å.", "The relaxed crystal is itself among the listed phases, and the Materials Project or the COD lists a sample in its space group.", "No moments survive from a start with parallel spins.", "The band gap is indirect, from the zone-boundary point k = (1, 0, 0) to a point near k = (1, 0.44, 0). The least direct gap lies at the zone-boundary point k = (1, 0, 0). Here k is in the reciprocal axes of the conventional cell.", "At its size, the gap in r²SCAN+rVV10 is typically 20 to 40% too narrow, by our tests, and can be under half the real one."]}, "run_times": {"relaxation_and_ground_state": ["The learned potential PET-MAD, first guess at the structure, which DFT may not use (44 atoms): 18 s on 4 vCPUs (Intel Xeon).", "r²SCAN+rVV10 single point, 4 runs (44 atoms): from 11 s (20 k-points, spin-polarised) to 36 s (160 k-points) on 16 vCPUs (AMD EPYC), summing to 80 s.", "r²SCAN+rVV10 relaxation, 5 runs (44 atoms): from 11 s (40 k-points, 2 steps) to 55 s (40 k-points, 19 steps) on 16 vCPUs (AMD EPYC), summing to 2.0 min.", "r²SCAN+rVV10 single point with band energies, 2 runs (44 atoms, 81 k-points): 15 s (bands at 13 k-points) and 54 s (bands at 113 k-points) on 16 vCPUs (AMD EPYC).", "Together these used 73 vCPU-minutes."]}}